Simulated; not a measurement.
{"series": "ScBr3* + Al* → ScBr2* + AlBr* on Al₃Sc(111)", "what_changes": "the layer that covers the face", "about": "These values are gathered from the members' own records, and the series may have further members that aren't given here. A pair of members is compared in the methods that have both. The methods disagree on it if two put it in opposite orders, each by more than any stated margin, and it's otherwise too close to tell if one is within that margin. Signs are counted likewise. A percentage is null where the mean size is within the margin. Agreement between methods doesn't show that they're right.", "quantities": [{"quantity": "the top above the reactants, in eV", "methods_and_checks": ["Plane-wave PAW DFT. rev-vdW-DF2 made the structures and vibrations, from starts that learned potentials proposed, and r²SCAN+rVV10, optB88-vdW and RPBE are single points on those structures. optB88-vdW is close kin to rev-vdW-DF2, so their agreement shows little. RPBE has no dispersion, so it binds large fragments too weakly, to the slab and to each other. A star marks what is adsorbed. Energies are electronic, with no zero-point energy unless they say so. PET-MAD ran with D3 dispersion. A covered cell keeps its whole layer, and no barrier to getting through that is counted. Against 15 barriers of small molecules on Ru, Rh, Ir and NiAl, derived from measurements (three are those of functionals that match molecular beams, one of them RPBE), the mean absolute error was 0.41 eV (46% of the mean size) in rev-vdW-DF2, 0.50 (55%) in r²SCAN+rVV10, 0.35 (39%) in optB88-vdW and 0.16 (18%) in RPBE. On average rev-vdW-DF2 put the 7 from the gas 0.56 eV (77%) too low, the 5 splittings on the surface 0.29 eV (31%) too low and the 3 recombinations 0.28 eV (22%) too high. In rev-vdW-DF2, 29 differences between them of over 0.2 eV (0.87 on average) were 58% off, and 86% had the right sign. So rev-vdW-DF2 missed our pass mark (0.2 eV and 25%, with differences under 50% off and 85% right in sign). RPBE met it. Trends between faces are barely tested. No measured case had a halogen, a precursor or a large ligand, or was on Mo or a silicide. That check is of clean faces. Among spectators only two values were checked, water's binding among O on Ru and CO's barrier to burning among O on Rh (with 0.44 of a layer, against the measured 0.5), and the mean absolute error was 0.18 eV (20% of the mean size) in rev-vdW-DF2, 0.33 (37%) in r²SCAN+rVV10, 0.18 (21%) in optB88-vdW and 0.27 (30%) in RPBE. These are too few for a pass."], "members": [{"member": "none", "rev-vdW-DF2": 0.95, "r²SCAN+rVV10": 0.95, "optB88-vdW": 0.98, "RPBE": 0.71}, {"member": "Al*, 19 in the cell, or 16.4 a nm²", "note": "Its own record lists doubts. ", "rev-vdW-DF2": 0.59, "r²SCAN+rVV10": 0.71, "optB88-vdW": 0.59, "RPBE": 0.77}], "agreement": {"margin": 0.05, "all methods but RPBE": {"on_each_member's_sign": {"agree": 2, "disagree": 0}, "on_each_pair's_order": {"agree": 1, "disagree": 0}}, "all methods": {"on_each_member's_sign": {"agree": 2, "disagree": 0}, "on_each_pair's_order": {"agree": 0, "disagree": 1}}, "r²SCAN+rVV10 against rev-vdW-DF2": {"on_each_member's_sign": {"agree": 2, "disagree": 0}, "on_each_pair's_order": {"agree": 1, "disagree": 0}, "mean_difference": 0.06, "mean_absolute_difference_as_percent_of_the_mean_size": 7.8, "mean_absolute_difference_in_changes_between_members_as_percent_of_their_mean_size": 33.3}, "optB88-vdW against rev-vdW-DF2": {"on_each_member's_sign": {"agree": 2, "disagree": 0}, "on_each_pair's_order": {"agree": 1, "disagree": 0}, "mean_difference": 0.015, "mean_absolute_difference_as_percent_of_the_mean_size": 1.9, "mean_absolute_difference_in_changes_between_members_as_percent_of_their_mean_size": 8.3}, "RPBE against rev-vdW-DF2": {"on_each_member's_sign": {"agree": 2, "disagree": 0}, "on_each_pair's_order": {"agree": 0, "disagree": 1}, "mean_difference": -0.03, "mean_absolute_difference_as_percent_of_the_mean_size": 27.3, "mean_absolute_difference_in_changes_between_members_as_percent_of_their_mean_size": 116.7}}}]}